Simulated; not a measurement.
{"formula": "Ga8SbAs7", "space_group": "F-43m", "property": "surface energy and band edges", "of": {"face": "(3 3 1)", "terminations": ["4 Ga, with SbAs3 at 0.31 Å beneath it as cut", "4 As, with 4 Ga at 0.34 Å beneath it as cut"]}, "method": {"name": "r²SCAN on a slab", "program": "dft"}, "notes": ["The cut breaks 7.0 Ga–As (2.45 to 2.48 Å) and 1.4 Ga–Sb (2.57 Å) bonds per nm², for the two new faces together.", "The slab's two sides differ, so its energy and stress are their means, and any pair of numbers is in the order of the terminations.", "The slab is bare and stoichiometric. A learned potential (PET-OMat) chose its cut.", "The values leave out spin–orbit coupling.", "The remaining notes are on the crystal's structure and ground state.", "With spin–orbit coupling a gap in r²SCAN is usually too narrow, so it needn't be nearer the real one than the gap without."], "caution": "Some of these results are doubtful; see the notes after them.", "values": {"mean_surface_energy_J_per_m2": null, "ionisation_energy_eV": null, "electron_affinity_eV": null}, "structure": {"cell": {"a": 11.455}, "sites": [["Ga", "16e", 0.1295, 0.1295, 0.1295], ["Ga", "16e", 0.6247, 0.6247, 0.6247], ["Sb", "4a", 0, 0, 0], ["As", "4b", 0.5, 0.5, 0.5], ["As", "24g", 0.0001, 0.25, 0.25]], "relaxed_in": "r²SCAN", "starting_structure": "an ordered model of a disordered alloy, made by putting other elements into a structure from the Materials Project or the Crystallography Open Database and relaxing it with the learned potential PET-OMat", "slab": {"atoms": 96, "thickness_A": 15.8, "surface_cell": {"a": 8.1, "b": 18.11, "gamma": 77.1}}}, "ground_state": {"method": "r²SCAN", "program": "dft", "energy_above_hull_meV_per_atom": 18, "magnetic_order": "none"}, "notes_on_the_results": {"notes": ["As cut, the slab seems to have an electric field inside, from a polar cut or from charge that passes between its sides, and it wasn't relaxed. Another termination of this face needn't have one. Such a field tilts a slab's levels, and makes its energy depend on its thickness. So its figures are unreliable, and none is given as a value.", "The remaining notes are on the crystal's structure and ground state.", "Without spin–orbit coupling, a narrow gap in r²SCAN of a compound of Sb, Te, Hg or Tl can be too wide as well as too narrow."], "on_the_method": {"known_error": "None applies, since it gives no value."}}, "run_times": {"this_property": ["The learned potential PET-OMat, first guess at the structure, which DFT may not use (16 atoms): 13 s on 4 vCPUs (AMD EPYC).", "The learned potential PET-OMat, screening and relaxations of candidate slabs, 5 runs (at most 128 atoms): from 61 s (1 face) to 2.0 min (7 faces) on 16 vCPUs, summing to 7.2 min.", "r²SCAN single point, 28 runs: from 17 s (48 atoms, 4 k-points, cell with vacuum) to 7.2 min (96 atoms, 28 k-points, cell with vacuum) on 16 vCPUs, summing to 65 min.", "r²SCAN single point, 5 runs: from 36 s (32 atoms, 4 k-points, cell with vacuum) to 80 s (32 atoms, 40 k-points) on 4 vCPUs (AMD EPYC), summing to 4.1 min.", "r²SCAN single point (160 atoms, 16 k-points, cell with vacuum): 13 min on 32 vCPUs (Intel Xeon).", "r²SCAN relaxation in a fixed cell, 4 runs (cell with vacuum): from 50 s (48 atoms, 6 k-points, 5 steps) to 80 s (48 atoms, 9 k-points, 10 steps) on 16 vCPUs, summing to 4.4 min.", "r²SCAN single point with band energies, 2 runs (cell with vacuum): 97 s (48 atoms, 16 k-points, bands at 16 k-points) and 3.2 min (80 atoms, 12 k-points, bands at 14 k-points) on 16 vCPUs (AMD EPYC).", "r²SCAN single point with band energies (16 atoms, 4×4×4 k-mesh, bands at 1 k-point): 11 s on 4 vCPUs (AMD EPYC).", "HSE06 single point (16 atoms, 4×4×4 k-mesh): 40 s on 16 vCPUs (AMD EPYC).", "HSE06 single point, 2 runs (4 k-points, cell with vacuum): 16 min (32 atoms) and 41 min (48 atoms) on 16 vCPUs (AMD EPYC).", "Together these used 44 vCPU-hours.", "These runs were for 9 cuts of its faces together."]}}